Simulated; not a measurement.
{"formula": "SrMgPt4", "space_group": "F-43m", "property": "optical response and colour of a metal", "method": {"name": "r²SCAN", "program": "dft", "known_error": "In our tests on 21 metals, its reflectance near 633 nm missed the measured one by 4 percentage points in the median, but by 19 to 28 in copper, TiN and AuAl₂, and in an earlier test by 38 in VN."}, "notes": ["The spectrum is that of independent particles, without local fields or spin–orbit coupling. The free electrons' damping isn't calculated, but taken as 0.1 eV. The transitions between bands are smeared by 0.1 eV, and their lifetimes, which would smooth peaks and dips, are left out.", "A reflectance is a flat surface's at normal incidence, and the colour is that of its mirror reflection in daylight. They and ε are means over polarisations. The film is free-standing and has that mean ε, and the sunlight is AM1.5G. The sphere is far smaller than the wavelength, and a value for a range is a mean over photon energy.", "The lowest plasmon is taken as the first energy at which ε₁ rises through zero with an ε₂ under 2, or under 5 if that zero is sharp. The strongest peak of energy loss can lie far higher. Over 8 eV ε₁ often grazes zero, so the plasmon can be many eV wide, and another zero could have counted. Its energy hasn't been tested against measurement."], "structure": {"cell": {"a": 7.64}, "sites": [["Sr", "4a", 0, 0, 0], ["Mg", "4c", 0.25, 0.25, 0.25], ["Pt", "16e", 0.6244, 0.6244, 0.6244]], "relaxed_in": "r²SCAN", "starting_structure": "a calculated one from the Alexandria database"}, "values": {"unscreened_plasma_energy_of_free_electrons_eV": 4.75, "lowest_plasmon_eV": 22.94, "interband_onset_eV": null, "reflectance_percent": {"450 nm": 55, "550 nm": 55, "633 nm": 60, "650 nm": 61}, "permittivity_at_633_nm": {"ε1": -6.5, "ε2": 16}, "interband_ε2": {"0.5 eV": 66, "0.75 eV": 43, "1 eV": 31, "1.25 eV": 32, "1.5 eV": 24, "2 eV": 16, "3 eV": 9.9, "5 eV": 5.3}, "plasmonic_quality_−ε1/ε2_at_633_nm": 0.4, "colour_CIELAB": {"L*": 80, "a*": 1, "b*": 1, "C*": 2}, "sunlight_absorbed_by_an_opaque_piece_percent": 36, "daylight_through_a_10_nm_film_percent": 27, "absorption_of_a_small_sphere_in_water_um2_per_um3": {"400 to 700 nm": 20, "700 to 1350 nm": 4.9}, "mean_interband_ε2_from_800_to_2500_nm": 36}, "ground_state": {"method": "r²SCAN", "program": "dft", "energy_above_hull_meV_per_atom": 86, "magnetic_order": "none"}, "notes_on_the_results": {"notes": ["The mean ε₁ first rises through zero at 4.57 eV, but with an ε₂ of 4.9 that is too damped to count as a plasmon. With such a loss a zero counts only if its width is under a fifth of its energy, and this one's width is 2.30 eV. The lowest zero that is sharp, or has little loss, is the plasmon at 22.94 eV.", "The mean ε₂ of the transitions between bands is already over 1 at 0.3 eV, the lowest energy that is looked at, so no onset is given. A clear window, in which it stays under 1 just above the plasmon, is looked for only where the plasmon lies under 5 eV.", "Between 0.5 and 5 eV, a small sphere of it in water absorbs with its most prominent peak at 4.40 eV, where its cross-section for each volume is 72 μm² per μm³ and ε is −0.85 + 5.1i. The sphere's plasmon needs ε₁ near −3.5 and a small ε₂."]}, "run_times": {"this_property": ["r²SCAN single point with independent-particle optics (6 atoms, 8×8×8 k-mesh, 105 bands, k·p interpolation between the k-points): 42 s on 4 vCPUs (Intel Xeon)."]}}